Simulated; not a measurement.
{"formula": "GaVO3", "space_group": "P6_3/mmc", "property": "surface energy and band edges", "of": {"face": "(1 0 -1 1)", "termination": "half a plane of V, with 2 O at 0.67 Å beneath it as cut"}, "method": {"name": "r²SCAN+U (U = 1 eV on V) on a slab", "program": "dft"}, "notes": ["The cut leaves half of one plane on each side, and a face that ends in a whole plane can have very different values.", "The cut breaks 13.0 V–O (2.08 Å) and 5.2 Ga–O (1.85 Å) bonds per nm², for the two new faces together.", "The slab is bare and stoichiometric. A learned potential (PET-OMat) chose its cut and starting positions, from which r²SCAN+U relaxed it.", "The remaining notes are on the crystal's structure and ground state.", "In our tests on oxides, the gap in r²SCAN with a U missed measured ones by 0.5 eV on average, and was about as often too wide as too narrow.", "r²SCAN+U can choose the wrong magnetic order, or give one to a crystal that really has none."], "caution": "Some of these results are doubtful; see the notes after them.", "structure": {"cell": {"a": 3.212, "c": 11.615}, "sites": [["Ga", "2c", "1/3", "2/3", 0.25], ["V", "2a", 0, 0, 0], ["O", "2b", 0, 0, 0.25], ["O", "4f", "1/3", "2/3", 0.0805]], "relaxed_in": "r²SCAN+U (U = 1 eV on V)", "starting_structure": "a calculated one from the Alexandria database", "slab": {"atoms": 80, "thickness_A": 10.8, "surface_cell": {"a": 6.42, "b": 12.05, "gamma": 82.3}}}, "values": {"surface_energy_J_per_m2": null, "ionisation_energy_eV": null, "electron_affinity_eV": null}, "ground_state": {"method": "r²SCAN+U", "program": "dft", "energy_above_hull_meV_per_atom": 63, "magnetic_order": "ferromagnetic", "kind_of_order_is_decided_in_this_method": false}, "notes_on_the_results": {"notes": ["More than 3.5 Å below the face, neighbouring atoms move 0.5 Å against each other as the slab relaxes, so it may no longer be a piece of this crystal. So its figures are unreliable, and none is given as a value.", "In the slab, the orbitals that have a U started from the crystal's own filling. The free atoms were slightly shaken. Some or all of the outer V ions ended in another filling than the crystal's. The outer ions' other fillings weren't searched, and one may lie lower.", "The remaining notes are on the crystal's structure and ground state.", "The crystal lies 63 meV per atom above another structure of this formula, one from our own calculations in space group C2/c.", "The magnetic order is undecided, since the lowest states are too close to rank with confidence.", "The gap depends on the order: in r²SCAN+U and on the same k-points, another state, with opposed spins and no net moment, has a gap that is 0.09 eV wider."], "on_the_method": {"known_error": "None applies, since it gives no value."}}, "run_times": {"this_property": ["The learned potential PET-OMat, first guess at the structure, which DFT may not use (10 atoms): 16 s on 4 vCPUs (AMD EPYC).", "The learned potential PET-OMat, screening and relaxations of candidate slabs, 4 runs: from 1.8 min (at most 96 atoms, 1 face) to 5.8 min (at most 200 atoms, 1 face) on 16 vCPUs, summing to 14 min.", "r²SCAN+U single point, 11 runs (spin-polarised): from 43 s (20 atoms, 28 k-points, cell with vacuum) to 16 min (40 atoms, 170 k-points, cell with vacuum) on 16 vCPUs (Intel Xeon), summing to 44 min.", "r²SCAN+U single point, 4 runs (20 atoms, spin-polarised): from 28 s (84 k-points) to 55 s (12 k-points, cell with vacuum) on 4 vCPUs (Intel Xeon), summing to 2.8 min.", "r²SCAN+U single point (120 atoms, 45 k-points, spin-polarised, cell with vacuum): 24 min on 32 vCPUs (Intel Xeon).", "r²SCAN+U relaxation in a fixed cell, 8 runs (spin-polarised): from 47 s (20 atoms, 15 k-points, cell with vacuum, 8 steps) to 10 min (120 atoms, 6 k-points, cell with vacuum, 6 steps) on 16 vCPUs (Intel Xeon), summing to 29 min.", "r²SCAN+U single point with band energies, 2 runs (spin-polarised, cell with vacuum): 3.8 min (40 atoms, 28 k-points, bands at 53 k-points) and 6.2 min (120 atoms, 8 k-points, bands at 17 k-points) on 16 vCPUs (Intel Xeon).", "r²SCAN+U single point with band energies (10 atoms, 98 k-points, bands at 1 k-point, spin-polarised): 9 s on 4 vCPUs (Intel Xeon).", "HSE06 single point with band energies (10 atoms, 98 k-points, bands at 3 k-points, spin-polarised): 19 s on 16 vCPUs (Intel Xeon).", "HSE06 single point (80 atoms, 4 k-points, spin-polarised, cell with vacuum): 1.7 h on 32 vCPUs (Intel Xeon).", "HSE06 single point (20 atoms, 12 k-points, spin-polarised, cell with vacuum): 15 min on 16 vCPUs (Intel Xeon).", "Together these used 97 vCPU-hours.", "These runs were for 5 cuts of its faces together."]}}